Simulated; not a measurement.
{"formula": "RuIn3", "space_group": "P4_2/mnm", "property": "Seebeck coefficient against doping and temperature", "of": {"carriers": "electrons"}, "method": {"name": "Boltzmann equation at a constant relaxation time, on r²SCAN's bands with spin–orbit coupling", "program": "The DFT code and BoltzTraP2 26.3.1", "known_error": "In our tests on 18 doped crystals with gaps under 1 eV in r²SCAN, it missed 76 measured coefficients by 24 μV/K in the median, and nine in ten by under 100."}, "notes": ["BoltzTraP2 interpolated the bands from 182 k-points that symmetry leaves distinct, and misses further points near the edges by about 3 meV.", "In an intermetallic compound of a transition metal, HSE06 can make the gap far too wide.", "The undoped values hang on the gap, and the coefficient above all on the assumption that electrons and holes have the same relaxation time. At 300 K they hold only for a perfect crystal, since a real one's defects can outnumber so few carriers.", "Each mass is that of one parabolic band with as many electrons and the same conductivity or Seebeck coefficient. Those are of the electrons alone, and count the undoped crystal's own among them.", "The values without an axis are for grains of all orientations side by side.", "While one sign of carrier conducts, the coefficient depends on how the relaxation time changes with energy, and not on its length. The second set of values has scattering in proportion to the density of states, which in doped crystals missed measurements by more, nearly always falling short, and sometimes had the wrong sign.", "Doping only moves the Fermi level in the static crystal's bands, which is crude at 10²¹ per cm³. Phonon drag and polarons are left out, and whether the crystal can be so doped or so heated isn't calculated.", "The remaining notes are on the crystal's structure and ground state.", "In an intermetallic compound, boride, carbide or silicide of a transition metal, the gap in r²SCAN can be too wide as well as too narrow."], "caution": "Some of these results are doubtful; see the notes after them.", "values": {"net_doping_per_cm3": [1e+18, 1e+19, 1e+20, 1e+21], "seebeck_coefficient_microvolt_per_K": {"300 K": [-588, -396, -224, -112], "600 K": [200, -142, -338, -171], "900 K": [164, 135, -154, -204]}, "seebeck_coefficient_with_scattering_by_density_of_states_microvolt_per_K": {"300 K": [-474, -283, -105, -15], "600 K": [303, 120, -212, -93], "900 K": [213, 207, 47, -158]}, "seebeck_coefficient_by_axis_microvolt_per_K": {"a": {"300 K": [-600, -408, -238, -117], "600 K": [165, -184, -340, -164], "900 K": [165, 134, -162, -196]}, "c": {"300 K": [-576, -383, -208, -106], "600 K": [233, -97, -335, -179], "900 K": [163, 137, -146, -212]}}, "conductivity_over_relaxation_time_1e18_per_ohm_m_s": {"300 K": [0.022, 0.22, 1.9, 12], "600 K": [0.25, 0.23, 1.2, 10], "900 K": [1.6, 1.5, 1.6, 9.2]}, "conductivity_over_relaxation_time_by_axis_1e18_per_ohm_m_s": {"a": {"300 K": [0.017, 0.16, 1.5, 11], "600 K": [0.18, 0.18, 1.0, 8.7], "900 K": [1.2, 1.2, 1.2, 7.4]}, "c": {"300 K": [0.032, 0.32, 2.7, 15], "600 K": [0.39, 0.34, 1.7, 14], "900 K": [2.4, 2.2, 2.2, 13]}}, "undoped_seebeck_coefficient_microvolt_per_K": {"300 K": 339, "600 K": 233, "900 K": 167}, "undoped_seebeck_coefficient_with_scattering_by_density_of_states_microvolt_per_K": {"300 K": 478, "600 K": 311, "900 K": 213}, "undoped_seebeck_coefficient_by_axis_microvolt_per_K": {"a": {"300 K": 300, "600 K": 202, "900 K": 168}, "c": {"300 K": 375, "600 K": 261, "900 K": 166}}, "undoped_conductivity_over_relaxation_time_1e18_per_ohm_m_s": {"300 K": 0.002, "600 K": 0.27, "900 K": 1.6}, "undoped_conductivity_over_relaxation_time_by_axis_1e18_per_ohm_m_s": {"a": {"300 K": 0.0015, "600 K": 0.19, "900 K": 1.2}, "c": {"300 K": 0.0032, "600 K": 0.41, "900 K": 2.4}}, "undoped_carriers_of_each_sign_per_cm3": {"300 K": 2.5e+16, "600 K": 4.7e+18, "900 K": 3.9e+19}, "fermi_level_above_the_conduction_band_bottom_eV": {"300 K": [-0.11, -0.05, 0.02, 0.11], "600 K": [-0.22, -0.18, -0.06, 0.07], "900 K": [-0.24, -0.23, -0.15, 0.03]}, "conductivity_mass_in_electron_masses": {"300 K": [1.3, 1.3, 1.5, 2.3], "600 K": [2.2, 2.2, 2.3, 2.7], "900 K": [2.8, 2.8, 2.8, 3.1]}, "seebeck_mass_in_electron_masses": {"300 K": [2.1, 2.2, 2.5, 4.2], "600 K": [3.3, 3.3, 3.4, 3.7], "900 K": [3.4, 3.4, 3.4, 3.4]}, "highest_power_factor_over_relaxation_time_1e10_W_per_m_K2_s": {"300 K": 16, "600 K": 30, "900 K": 38}, "doping_at_that_power_factor_per_cm3": {"300 K": 8e+20, "600 K": 1e+21, "900 K": 1e+21}, "seebeck_coefficient_at_that_power_factor_microvolt_per_K": {"300 K": -124, "600 K": -171, "900 K": -204}, "gap_of_these_bands_eV": 0.39}, "structure": {"cell": {"a": 7.023, "c": 7.298}, "sites": [["Ru", "4f", 0.1561, 0.1561, 0], ["In", "4c", 0, 0.5, 0], ["In", "8j", 0.3449, 0.3449, 0.2636]], "relaxed_in": "r²SCAN", "starting_structure": "a calculated one from the Materials Project"}, "ground_state": {"method": "r²SCAN", "program": "dft", "energy_above_hull_meV_per_atom": 0, "magnetic_order": "none"}, "notes_on_the_results": {"notes": ["The undoped crystal's own electrons and holes change the coefficient by 10 μV/K or more up to 10¹⁹ per cm³ at 600 K and up to 10²⁰ at 900 K, and the second set's often at heavier doping and lower temperature too. Those values, of which some even have their sign reversed, hang on the gap, and on giving electrons and holes the same relaxation time. HSE06 gives these bands a gap of 0.56 eV.", "The bands have a gap of 0.39 eV, against a gap of 0.39 eV without spin–orbit coupling.", "Within 0.3 eV of their bottom, the conduction bands have minima at a point near k = (0, 0, 0.4) (2 valleys), at a point near k = (0.32, 0.32, 0) (4 valleys, 0.09 eV higher) and at M (one valley, 0.12 eV higher). Here k is in the reciprocal axes of the conventional cell. Valleys with a barrier of under 15 meV between them count as one.", "The highest power factor is sought among the dopings of 10¹⁷ to 10²¹ per cm³ that give the coefficient the carriers' own sign, and leave the Fermi level within 0.5 eV of the gap. At 600 and 900 K it is still rising at one of those limits."]}, "run_times": {"this_property": ["r²SCAN+SOC single point with band energies, 4 runs (16 atoms, 48 k-points): from 24 s (bands at 20 k-points) to 63 s (bands at 95 k-points) on 16 vCPUs (AMD EPYC), summing to 2.8 min.", "BoltzTraP2, band interpolation and Boltzmann transport (16 atoms, 14 bands, 182 irreducible k-points): 7 s on 4 vCPUs (AMD EPYC).", "BoltzTraP2, band interpolation and search for valleys (16 atoms, 14 bands, 182 irreducible k-points): 5 s on 4 vCPUs (AMD EPYC).", "Together these used 45 vCPU-minutes."]}}